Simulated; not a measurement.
{"formula": "GaTeS3", "space_group": "P2_1/c", "property": "Bader charges", "method": {"name": "r²SCAN+rVV10, with Bader's analysis of the density", "program": "our DFT code", "known_error": "In our tests on over 100 crystals, our DFT code's and VASP's mean charges of an element differed by 0.01 e in the median, and by about 0.3 e at most, in perchlorates, where our DFT code's match a calculation with all the electrons."}, "notes": ["Sites are numbered by element in the order of the structure's list, and are given only where an element's atoms differ by 0.05 e or more.", "A Bader charge is not an oxidation state: in a salt it's usually smaller, and in an alloy it also counts how the atoms share the space.", "Our own script averages the atoms' charges, and gives any maximum of the density on a bond between two like atoms of a non-metal or metalloid to those atoms.", "The values leave out spin–orbit coupling."], "caution": "The crystal's structure or ground state is in some doubt; see the notes after the results.", "structure": {"cell": {"a": 6.898, "b": 11.796, "c": 6.855, "beta": 115.7}, "sites": [["Ga", "4e", 0.0984, 0.2242, 0.4618], ["Te", "4e", 0.2452, 0.5154, 0.6811], ["S", "4e", 0.1262, 0.7401, 0.8815], ["S", "4e", 0.2479, 0.0468, 0.5145], ["S", "4e", 0.38, 0.1484, 0.0781]], "relaxed_in": "r²SCAN+rVV10", "starting_structure": "a calculated one from the Alexandria database"}, "values": {"mean_charges_e": {"Ga": 1.3, "Te": 0.96, "S": -0.75}, "charges_of_unlike_sites_e": {"S1": -0.88, "S2": -0.67, "S3": -0.7}, "mean_basin_volumes_Å3": {"Ga": 11.9, "Te": 27.0, "S": 28.9}}, "ground_state": {"method": "r²SCAN+rVV10", "program": "our DFT code", "energy_above_hull_meV_per_atom": 53, "magnetic_order": "none"}, "notes_on_the_results": {"notes": ["The remaining notes are on the crystal's structure and ground state.", "In r²SCAN+rVV10, a gap as narrow as this crystal's is often half the real one, or less."]}, "run_times": {"this_property": ["Our DFT code, r²SCAN+rVV10 single point with Bader charges (20 atoms, 90 k-points): 20 s on 16 vCPUs (AMD EPYC)."]}}